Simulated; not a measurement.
{"material": "amorphous SiO₂/largely crystalline HfO₂ with an oxide layer of 50% Be and 50% Ra", "family": "dipole layers between amorphous silica and largely crystalline hafnia", "design": {"dopant": "Ra", "codopant": "Be", "share": 50}, "added_cations_1e14_per_cm2": {"Be": 3.63, "Ra": 3.63}, "method": "Learned potentials made this structure. NEP89 quenched the two films, and PET-MAD relaxed them, and then, with every mass set to 25 u, melted the middle of the stack at 5000 K, held it at 3200 K for 4.5 ps, cooled it to 1400 K in 9 ps and then to 100 K, and relaxed it. r²SCAN at 500 eV (PAW, Γ point, dipole correction) then relaxed it for up to 12 steps, towards 0.12 eV/Å. Atoms tagged 0 stayed where the potentials put them, and those tagged 2 moved as one body. The undoped stacks' and crystalline oxides' values were calculated beforehand in the DFT code, with the same PAW files. A threshold shift is the vacuum step of a blank, which is the same stack with a layer of HfO₂, less this stack's.", "check_against_measurements": "This method missed its check: for six elements, differences between mean shifts were 0.32 V off, where 0.25 was allowed and predicting no change gives 0.44. That supports a large change's direction, and not its size. The other quantities are unchecked. No measured shift was compared for Be. No measured shift was compared for Ra.", "limits": "There is no silicon channel, gate metal or fixed charge, and the layer was put at the interface by hand. The potentials have no explicit long-range electrostatics. PET-MAD's energies favour large dipoles more than r²SCAN's do, so it probably exaggerates differences between layers. The slab's free faces can set its gap. The melt's height is fixed by an assumed volume for each oxide, which the added thickness mostly repeats.", "note": "This is one small glass. Its step scatters from glass to glass by 0.6 to 1.2 V, depending on the layer, so only the mean of many is a prediction. A state's shares are as the DFT code divides it among the atoms, and another division would give other shares.", "zero_of_the_shifts": "The blank only adds HfO₂ to HfO₂, which should shift nothing, yet its vacuum step lies 0.26 ± 0.05 V from that of the stack with no layer, for an unknown cause. So the zero of these shifts is unsure by about that much, and those from the blank were mostly more negative than the measured ones.", "threshold_shift_of_all_cells_V": {"mean": -0.628, "standard_error": 0.077, "cells": 128, "mean_from_the_stack_with_no_layer": -0.363}, "r2SCAN": {"vacuum_step_hafnia_less_silica_eV": -1.313, "slab_gap_eV": 4.186, "highest_filled_state_shares": {"O": 0.94, "Si": 0.0, "Hf": 0.04, "Be": 0.0, "Ra": 0.01}, "lowest_empty_state_shares": {"O": 0.58, "Si": 0.01, "Hf": 0.3, "Be": 0.02, "Ra": 0.09}, "threshold_shift_V": -0.053, "largest_force_left_eV_per_angstrom": 0.745, "dopants": {"Be": {"effective_coordination_number": 3.44, "oxygen_bond_angstrom": 1.613, "share_of_its_oxygens_on_Si": 0.5, "share_of_its_oxygens_on_Hf": 0.5}, "Ra": {"effective_coordination_number": 6.51, "oxygen_bond_angstrom": 2.872, "share_of_its_oxygens_on_Si": 0.32, "share_of_its_oxygens_on_Hf": 0.72}}, "Si_O_Si_bridges": 43, "oxygens_on_one_Si": 10, "O_O_bonds": 0}, "structure_from_the_learned_potentials": {"cell_angstrom": [10.5, 10.5, 29.0], "elements": "O O O O O Si Si O Si Si Si Si O O O O O O Si O O O Si O Si Si O Si Si O O O O O O Si O O O O Si O O O O Si Si Si O O O Si Si Si O O O O O O O Si O O O Si O O Si Si O O Hf O O O Hf Hf O O O O Hf O O Hf O O Hf O Hf O O O Hf O O O O O Hf Hf O O O O O O O Hf O O O O O O O Hf Hf Hf Hf O O O O O Hf O O Hf Hf O O Hf Hf O O Hf Hf O Hf Hf O O Be Ra O Ra O O O Be O O Ra O Ra O Be Be", "tags": "0001110111010010110000111011001110100011000101001010110000100111100011111221121121211121112222111222211222222112111211222111222222121121121112211111111111111111", "positions_angstrom": [[0.65, 7.372, 8.683], [7.923, 1.244, 8.912], [8.606, 9.774, 5.899], [4.197, 4.727, 14.708], [2.974, 10.425, 10.822], [7.621, 6.884, 10.088], [7.054, 9.508, 6.342], [6.272, 7.439, 10.741], [8.029, 2.854, 9.3], [4.92, 7.421, 11.624], [3.577, 5.791, 7.274], [3.467, 0.804, 13.69], [9.646, 9.429, 8.207], [1.666, 3.479, 5.347], [8.915, 7.891, 10.222], [0.365, 2.667, 7.445], [10.372, 5.204, 11.978], [4.871, 8.757, 12.462], [6.63, 6.561, 7.077], [2.725, 1.775, 6.968], [2.504, 6.864, 6.675], [7.392, 6.573, 8.522], [2.915, 8.754, 15.317], [0.58, 1.168, 11.274], [5.319, 3.446, 11.019], [6.426, 0.661, 8.649], [5.572, 0.291, 9.999], [8.981, 4.447, 11.539], [10.016, 9.482, 6.638], [9.395, 3.806, 5.574], [9.19, 3.337, 10.342], [8.014, 5.577, 10.927], [3.656, 2.296, 14.37], [0.58, 0.2, 6.456], [4.162, 2.35, 10.623], [1.262, 1.297, 7.458], [8.175, 3.65, 7.887], [7.003, 2.709, 5.648], [6.661, 3.086, 10.177], [4.824, 4.846, 10.396], [0.353, 3.848, 6.298], [1.536, 0.612, 8.887], [5.041, 6.431, 7.366], [3.812, 10.027, 14.645], [3.737, 4.37, 6.528], [3.636, 6.041, 13.937], [5.783, 1.675, 5.957], [3.136, 2.977, 5.963], [5.484, 3.427, 12.63], [4.432, 2.27, 5.23], [6.398, 8.834, 15.855], [7.929, 3.869, 6.301], [3.379, 5.558, 10.219], [1.42, 0.174, 10.4], [6.676, 9.743, 7.914], [6.801, 7.912, 6.172], [5.627, 1.62, 7.592], [6.175, 0.134, 5.515], [3.705, 7.361, 14.888], [0.434, 5.36, 6.915], [0.163, 8.031, 6.222], [10.182, 8.46, 9.375], [0.612, 9.228, 10.47], [3.634, 7.109, 10.655], [2.095, 5.792, 13.43], [0.928, 6.899, 7.128], [2.892, 5.455, 8.705], [7.207, 5.324, 6.19], [4.339, 0.772, 10.928], [1.365, 4.731, 12.402], [2.289, 4.757, 11.09], [1.879, 0.915, 13.504], [6.108, 9.438, 13.926], [1.659, 0.221, 21.757], [10.403, 8.327, 23.767], [6.88, 4.126, 20.082], [7.311, 10.334, 16.77], [3.406, 1.638, 22.24], [6.822, 0.736, 14.627], [6.84, 6.768, 20.127], [6.907, 0.268, 23.712], [9.253, 10.341, 15.976], [10.404, 6.886, 22.244], [3.206, 9.007, 16.866], [3.5, 6.683, 20.156], [8.486, 5.516, 19.581], [5.154, 8.001, 21.953], [3.205, 9.465, 19.522], [1.61, 0.266, 19.619], [4.644, 0.727, 12.56], [5.155, 9.474, 23.342], [8.666, 5.473, 21.758], [3.405, 0.269, 23.713], [8.652, 7.999, 21.956], [10.16, 1.553, 16.521], [3.465, 1.393, 19.98], [8.634, 1.274, 18.039], [6.901, 8.327, 23.77], [5.155, 2.752, 21.95], [6.907, 5.517, 23.712], [5.155, 4.224, 23.341], [1.875, 5.589, 19.635], [1.376, 8.684, 14.977], [10.408, 5.518, 23.717], [3.405, 5.519, 23.715], [3.406, 8.329, 23.768], [8.666, 0.221, 21.758], [1.658, 5.471, 21.758], [10.407, 0.267, 23.715], [8.143, 2.197, 14.007], [1.141, 0.931, 17.793], [8.656, 2.75, 21.955], [8.594, 2.753, 15.781], [0.059, 9.415, 19.502], [2.039, 6.684, 18.03], [1.655, 7.999, 21.957], [5.839, 0.918, 17.803], [3.777, 7.872, 18.383], [3.404, 6.889, 22.242], [6.903, 6.888, 22.244], [1.656, 9.474, 23.343], [5.033, 6.347, 17.964], [5.752, 3.832, 17.823], [1.154, 2.532, 15.653], [5.16, 0.225, 21.757], [10.407, 3.077, 23.765], [8.656, 9.473, 23.342], [6.904, 3.078, 23.766], [1.658, 2.75, 21.953], [1.658, 4.223, 23.342], [8.941, 0.094, 19.705], [3.408, 3.077, 23.767], [5.582, 8.765, 18.937], [5.155, 5.127, 19.545], [6.904, 1.64, 22.242], [10.422, 1.431, 20.182], [10.402, 6.206, 19.937], [8.659, 4.223, 23.342], [5.067, 0.102, 19.621], [6.927, 1.232, 20.109], [7.228, 2.764, 18.621], [10.407, 1.636, 22.241], [5.156, 5.474, 21.756], [8.813, 3.981, 18.39], [1.852, 2.483, 14.318], [6.655, 5.814, 15.937], [9.773, 1.335, 13.521], [10.1, 9.116, 13.135], [4.76, 6.242, 12.775], [7.939, 9.282, 18.45], [7.658, 8.583, 13.355], [4.534, 3.489, 13.812], [8.023, 6.741, 18.001], [8.314, 3.816, 12.862], [10.391, 8.006, 17.278], [1.269, 3.254, 13.051], [3.45, 2.574, 17.183], [3.284, 4.223, 19.299], [7.014, 7.864, 18.858], [0.622, 1.704, 12.682]]}, "structure_after_r2SCAN": {"cell_angstrom": [10.5, 10.5, 29.0], "elements": "O O O O O Si Si O Si Si Si Si O O O O O O Si O O O Si O Si Si O Si Si O O O O O O Si O O O O Si O O O O Si Si Si O O O Si Si Si O O O O O O O Si O O O Si O O Si Si O O Hf O O O Hf Hf O O O O Hf O O Hf O O Hf O Hf O O O Hf O O O O O Hf Hf O O O O O O O Hf O O O O O O O Hf Hf Hf Hf O O O O O Hf O O Hf Hf O O Hf Hf O O Hf Hf O Hf Hf O O Be Ra O Ra O O O Be O O Ra O Ra O Be Be", "tags": "0001110111010010110000111011001110100011000101001010110000100111100011111221121121211121112222111222211222222112111211222111222222121121121112211111111111111111", "positions_angstrom": [[0.65, 7.372, 8.683], [7.923, 1.244, 8.912], [8.606, 9.774, 5.899], [4.409, 4.757, 14.762], [3.055, 10.385, 10.729], [7.726, 6.842, 10.074], [7.054, 9.508, 6.342], [6.416, 7.358, 10.807], [8.077, 2.841, 9.296], [5.03, 7.432, 11.619], [3.577, 5.791, 7.274], [3.674, 0.833, 13.771], [9.646, 9.429, 8.207], [1.666, 3.479, 5.347], [8.951, 7.916, 10.222], [0.365, 2.667, 7.445], [10.555, 5.078, 11.992], [5.066, 8.789, 12.43], [6.63, 6.561, 7.077], [2.725, 1.775, 6.968], [2.504, 6.864, 6.675], [7.392, 6.573, 8.522], [3.142, 8.776, 15.317], [0.769, 1.146, 11.417], [5.359, 3.462, 10.962], [6.426, 0.661, 8.649], [5.617, 0.289, 10.005], [9.16, 4.39, 11.47], [10.016, 9.482, 6.638], [9.395, 3.806, 5.574], [9.315, 3.269, 10.275], [8.243, 5.535, 10.826], [3.935, 2.281, 14.519], [0.58, 0.2, 6.456], [4.212, 2.366, 10.516], [1.262, 1.297, 7.458], [8.175, 3.65, 7.887], [7.003, 2.709, 5.648], [6.742, 3.096, 10.193], [4.925, 4.854, 10.265], [0.353, 3.848, 6.298], [1.536, 0.612, 8.887], [5.041, 6.431, 7.366], [4.083, 10.011, 14.636], [3.737, 4.37, 6.528], [3.803, 6.046, 13.985], [5.783, 1.675, 5.957], [3.136, 2.977, 5.963], [5.467, 3.486, 12.562], [4.432, 2.27, 5.23], [6.544, 9.247, 15.996], [7.929, 3.869, 6.301], [3.491, 5.595, 10.187], [1.485, 0.168, 10.417], [6.676, 9.743, 7.914], [6.801, 7.912, 6.172], [5.627, 1.62, 7.592], [6.175, 0.134, 5.515], [3.953, 7.38, 14.917], [0.434, 5.36, 6.915], [0.163, 8.031, 6.222], [10.214, 8.486, 9.388], [0.635, 9.256, 10.482], [3.772, 7.15, 10.595], [2.243, 5.786, 13.529], [0.928, 6.899, 7.128], [2.892, 5.455, 8.705], [7.207, 5.324, 6.19], [4.369, 0.797, 10.897], [1.567, 4.72, 12.466], [2.478, 4.806, 11.148], [2.083, 0.948, 13.708], [6.33, 9.325, 13.942], [2.078, 0.386, 21.886], [10.822, 8.492, 23.896], [7.306, 4.283, 20.172], [7.643, 10.324, 17.213], [3.825, 1.803, 22.37], [7.351, 0.48, 13.47], [7.238, 6.927, 20.253], [7.327, 0.433, 23.841], [9.418, 10.29, 16.114], [10.823, 7.051, 22.373], [3.412, 9.033, 16.877], [3.893, 6.908, 20.277], [8.894, 5.662, 19.632], [5.574, 8.166, 22.083], [3.623, 9.665, 19.549], [2.002, 0.443, 19.696], [4.645, 0.807, 12.5], [5.575, 9.639, 23.471], [9.086, 5.638, 21.887], [3.824, 0.434, 23.843], [9.071, 8.164, 22.085], [10.365, 1.558, 16.514], [3.851, 1.574, 20.107], [9.021, 1.371, 18.18], [7.321, 8.492, 23.899], [5.574, 2.917, 22.079], [7.326, 5.682, 23.842], [5.575, 4.389, 23.47], [2.299, 5.769, 19.774], [1.614, 8.722, 14.924], [10.827, 5.683, 23.846], [3.825, 5.684, 23.844], [3.825, 8.494, 23.897], [9.086, 0.386, 21.887], [2.077, 5.636, 21.887], [10.827, 0.432, 23.844], [8.378, 2.153, 13.927], [1.342, 0.912, 17.845], [9.075, 2.915, 22.084], [8.516, 2.504, 15.87], [0.509, 9.578, 19.775], [2.47, 6.803, 18.144], [2.074, 8.164, 22.086], [6.218, 1.143, 17.978], [4.148, 8.035, 18.444], [3.823, 7.054, 22.372], [7.322, 7.053, 22.373], [2.075, 9.639, 23.472], [5.445, 6.556, 18.076], [6.064, 3.998, 17.992], [1.355, 2.673, 15.783], [5.579, 0.39, 21.886], [10.826, 3.242, 23.894], [9.075, 9.638, 23.472], [7.323, 3.243, 23.896], [2.077, 2.914, 22.083], [2.077, 4.388, 23.472], [9.41, 0.274, 19.882], [3.827, 3.242, 23.896], [6.021, 8.996, 18.947], [5.568, 5.293, 19.62], [7.324, 1.805, 22.371], [10.863, 1.649, 20.306], [10.799, 6.346, 20.04], [9.078, 4.388, 23.471], [5.451, 0.309, 19.752], [7.345, 1.408, 20.25], [7.588, 2.932, 18.681], [10.826, 1.801, 22.37], [5.576, 5.639, 21.885], [9.18, 4.123, 18.418], [2.078, 2.509, 14.463], [6.922, 6.116, 15.916], [10.141, 1.44, 13.786], [10.033, 9.197, 13.295], [4.819, 6.25, 12.74], [8.422, 9.339, 18.785], [7.635, 7.972, 13.817], [4.672, 3.517, 13.85], [8.381, 6.885, 18.096], [8.455, 3.755, 12.765], [10.84, 8.192, 17.427], [1.592, 3.244, 13.125], [3.73, 2.786, 17.296], [3.685, 4.413, 19.46], [7.412, 7.959, 19.015], [0.919, 1.691, 12.825]]}, "run_times": ["melt and quench of 2 cells with the learned potential PET-MAD, 64 runs (160 atoms): 2,158 to 6,108 s each on 4 vCPUs (AMD EPYC, Intel Xeon).", "r²SCAN relaxation, 128 runs (160 atoms): 242 to 1,417 s each on 16 vCPUs (AMD EPYC, Intel Xeon).", "HSE06 single point, 4 runs (160 atoms): 644 to 973 s each on 16 vCPUs (AMD EPYC, Intel Xeon)."]}